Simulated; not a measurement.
{"formula": "SnTa3S6", "space_group": "P6_3/mcm", "property": "Mössbauer parameters", "of": {"nucleus": "119Sn"}, "method": {"name": "r²SCAN", "program": "dft", "known_error": "In our tests its isomer shifts missed 27 measured ones by 0.12 mm/s on average, and its splittings were typically a quarter off, and too large for tin(II)."}, "notes": ["The parameters are for atoms at rest. Velocities are for the γ ray of 23.87 keV. The splitting has the sign of eQVzz, for the excited level's tabulated quadrupole moment Q of −132 mb (Stone, IAEA, INDC(NDS)-0833, 2021).", "The isomer shift is against CaSnO₃ or SnO₂, from the density at the nucleus by a straight line that is fitted to the measured shifts of 27 sites. How well it ranks similar crystals hasn't been tested.", "Spin–orbit coupling is left out, which can move the gradients at and beside Sn and Ta. In our tests it moved some heavy elements' by next to nothing, and Bi's in Bi₂Se₃ by over half."], "values": {"sites": {"Sn": {"isomer_shift_mm_per_s": 3.88, "quadrupole_splitting_mm_per_s": 0.11, "Vzz_1e21_V_per_m2": -1.29, "asymmetry": 0, "Vzz_axis": "along c"}}}, "structure": {"cell": {"a": 5.791, "c": 14.584}, "sites": [["Sn", "2b", 0, 0, 0], ["Ta", "2a", 0, 0, 0.25], ["Ta", "4c", "1/3", "2/3", 0.25], ["S", "12k", 0.3351, 0, 0.1436]], "relaxed_in": "r²SCAN", "starting_structure": "a calculated one from the Materials Project"}, "ground_state": {"method": "r²SCAN", "program": "dft", "energy_above_hull_meV_per_atom": 0, "magnetic_order": "none"}, "notes_on_the_results": {"notes": ["By Löwdin's projections, Sn's valence shell holds 1.89 s and 1.55 p electrons, of which the p orbital along the axis of Vzz holds 0.53 electrons, and the two across it 0.51 each on average. These counts move charge from anions to cations, so they compare only between sites with like neighbours, and to about 0.03 electron. In our tests an imbalance of under 0.2 electron followed the gradient poorly. In a few test crystals an s electron was worth about +3.6 mm/s of shift, and a p electron −0.4."]}, "run_times": {"this_property": ["r²SCAN single point with electric field gradients, 2 runs (20 atoms): 9 s (324 k-points) and 11 s (605 k-points) on 16 vCPUs.", "r²SCAN single point (20 atoms, 324 k-points): 16 s on 16 vCPUs (Intel Xeon).", "Together these used 9.6 vCPU-minutes."]}}